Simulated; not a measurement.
{"formula": "SrIn3", "space_group": "Pmmn", "property": "Bader charges", "method": {"name": "r²SCAN, with Bader's analysis of the density", "program": "our DFT code", "known_error": "In our tests on over 100 crystals, our DFT code's and VASP's mean charges of an element differed by 0.01 e in the median, and by about 0.3 e at most, in perchlorates, where our DFT code's match a calculation with all the electrons."}, "notes": ["Sites are numbered by element in the order of the structure's list, and are given only where an element's atoms differ by 0.05 e or more.", "A Bader charge is not an oxidation state: in a salt it's usually smaller, and in an alloy it also counts how the atoms share the space.", "Our own script averages the atoms' charges, and gives any maximum of the density on a bond between two like atoms of a non-metal or metalloid to those atoms.", "Electrons between the atoms, as in an electride, count as an atom's unless the density has a maximum there."], "values": {"mean_charges_e": {"Sr": 1.34, "In": -0.45}, "charges_of_unlike_sites_e": {"In1": -0.55, "In2": -0.39}, "mean_basin_volumes_Å3": {"Sr": 21.8, "In": 31.8}}, "structure": {"origin_choice": 2, "cell": {"a": 4.841, "b": 6.672, "c": 7.248}, "sites": [["Sr", "2a", 0.25, 0.25, 0.0891], ["In", "2b", 0.25, 0.75, 0.2546], ["In", "4e", 0.25, 0.5177, 0.6368]], "relaxed_in": "r²SCAN", "starting_structure": "a calculated one from the Alexandria database"}, "ground_state": {"method": "r²SCAN", "program": "our DFT code", "energy_above_hull_meV_per_atom": 52, "magnetic_order": "none"}, "notes_on_the_results": {"notes": ["The remaining notes are on the crystal's structure and ground state.", "Another structure of this formula, one from Alexandria in space group Cmcm, lies 13 meV per atom below the crystal."]}, "run_times": {"this_property": ["Our DFT code, r²SCAN single point with Bader charges (8 atoms, 400 k-points): 42 s on 4 vCPUs (Intel Xeon)."]}}